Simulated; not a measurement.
{"formula": "C19H15NO2S", "space_group": "P-1", "property": "spin–orbit splittings at the band edges", "method": {"name": "r²SCAN with spin–orbit coupling", "program": "dft", "known_error": "In our tests on 11 semiconductors with no atom heavier than tellurium, r²SCAN's split-off energies were typically 5% under the measured ones (in Carrier and Wei, arXiv:cond-mat/0403409), while its gaps are usually too narrow, and its spin splittings have had only one test against measurement (Sakano et al., arXiv:1205.3005)."}, "notes": ["The bands, and so the gap, were made self-consistent with spin–orbit coupling, with no atom moved.", "The crystal has an inversion, which with time reversal keeps every level twofold, so no band's spins are split.", "Coordinates of k are in the reciprocal axes of the conventional cell.", "The remaining notes are on the crystal's structure and ground state.", "In a crystal of molecules, the gap in r²SCAN+rVV10 was typically 35 to 45% narrower than by G₀W₀ in our tests."], "structure": {"cell": {"a": 8.08, "b": 9.077, "c": 11.294, "alpha": 66.39, "beta": 76.45, "gamma": 84.24}, "sites": [["C", "2i", -0.0044, 0.3337, 0.435], ["C", "2i", 0.0276, 0.3717, 0.2066], ["C", "2i", 0.0714, 0.6717, 0.666], ["C", "2i", 0.1028, 0.196, 0.7584], ["C", "2i", 0.1326, 0.1972, 0.8725], ["C", "2i", 0.1619, 0.3836, 0.4091], ["C", "2i", 0.1537, 0.0625, 0.7235], ["C", "2i", 0.1948, 0.4208, 0.1789], ["C", "2i", 0.2133, 0.0655, 0.9583], ["C", "2i", 0.2413, 0.0646, 0.0768], ["C", "2i", 0.2338, 0.9335, 0.8035], ["C", "2i", 0.2595, 0.4263, 0.2811], ["C", "2i", 0.266, 0.9301, 0.9226], ["C", "2i", 0.3296, 1.0009, 0.3599], ["C", "2i", 0.317, 0.9326, 0.1588], ["C", "2i", 0.3575, 0.8941, 0.2858], ["C", "2i", 0.3481, 0.7971, 0.0051], ["C", "2i", 0.3708, 0.801, 0.1204], ["C", "2i", 0.4304, 0.7458, 0.3218], ["H", "2i", 0.0255, 0.6342, 0.8711], ["H", "2i", 0.0827, 0.7015, 0.466], ["H", "2i", 0.0378, 0.2976, 0.6961], ["H", "2i", 0.0931, 0.2995, 0.8995], ["H", "2i", 0.129, 0.0621, 0.6333], ["H", "2i", 0.2019, 0.7083, 0.6451], ["H", "2i", 0.1953, 0.0355, 0.3799], ["H", "2i", 0.2017, 0.1671, 0.1032], ["H", "2i", 0.2167, 0.3874, 0.4867], ["H", "2i", 0.2747, 0.4509, 0.0811], ["H", "2i", 0.2743, 0.8309, 0.7771], ["H", "2i", 0.3706, 0.9429, 0.4537], ["H", "2i", 0.4014, 0.1123, 0.3021], ["H", "2i", 0.3932, 0.6986, 0.9749], ["H", "2i", 0.4793, 0.6748, 0.4089], ["O", "2i", 0.4377, 0.5181, 0.8711], ["O", "2i", 0.4678, 0.5792, 0.6315], ["N", "2i", 0.4458, 0.6877, 0.2212], ["S", "2i", 0.4678, 0.4935, 0.2494]], "relaxed_in": "r²SCAN+rVV10", "starting_structure": "a measured one from the Crystallography Open Database"}, "values": {"r²SCAN_gap_without_the_coupling_eV": 2.33, "r²SCAN_gap_with_the_coupling_eV": 2.33, "valence_top_at": "zone-boundary point k = (0.5, 0.5, 0)", "conduction_bottom_at": "near k = (−0.33, 0.42, 0.25)", "valence_spin_splitting_meV": 0, "valence_spin_splitting_coefficient_α_eV_Å": 0, "conduction_spin_splitting_meV": 0, "conduction_spin_splitting_coefficient_α_eV_Å": 0}, "ground_state": {"method": "r²SCAN+rVV10", "program": "dft", "energy_above_hull_meV_per_atom": 204, "magnetic_order": "none"}, "notes_on_the_results": {"notes": ["Without the coupling, neither edge is a threefold level that lies clear of the other bands, so no split-off energy is given.", "The remaining notes are on the crystal's structure and ground state.", "Its volume ends 6% smaller than in the measured structure from which it began. The calculation leaves out thermal and zero-point expansion."]}, "run_times": {"this_property": ["r²SCAN single point, 2 runs (76 atoms): 6 s (18 k-points) and 31 s (60 k-points) on 16 vCPUs.", "r²SCAN single point with band energies, 3 runs (76 atoms, 18 k-points): from 10 s (bands at 15 k-points) to 51 s (bands at 77 k-points) on 16 vCPUs, summing to 79 s.", "r²SCAN+SOC single point with band energies (76 atoms, 18 k-points, with a search for the band edges over many further k-points): 29 s on 16 vCPUs (AMD EPYC).", "Together these used 39 vCPU-minutes."]}}